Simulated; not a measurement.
{"formula": "C4H4CoN2O10V4", "space_group": "P2_1/m", "property": "effective masses", "method": {"name": "r²SCAN+rVV10 without spin–orbit coupling or phonons, as the bare bands' conductivity masses, averaged over each edge's carriers at 300 K", "program": "The DFT code and BoltzTraP2 26.3.1"}, "notes": ["A carrier's mass is the harmonic mean over directions.", "The distance to the next band is the least at one k-point, among the states within 0.1 eV of the edge.", "A density-of-states mass is that of one band with both spins which would hold as many carriers.", "The moments are held in their order, which a real crystal may have lost at 300 K. Another order, even of nearly the same energy, can halve or double a heavy mass.", "Values are capped at 50 mₑ. A heavier mass is only rough, and the interpolation's noise can make it far too light.", "Coordinates of k are in the reciprocal axes of the conventional cell.", "The remaining notes are on the crystal's structure and ground state.", "Without a U, the gap in r²SCAN+rVV10 of a compound with moments on an open d shell can be several times too narrow.", "r²SCAN+rVV10 can choose the wrong magnetic order, or give one to a crystal that really has none."], "caution": "Some of these results are doubtful; see the notes after them.", "values": {"electron_mass_mₑ": 5.5, "electron_masses_by_direction_mₑ": {"at 6° from a": 2.1, "at 6° from the normal to the ab plane": 18, "along b": "over 50"}, "electron_density_of_states_mass_mₑ": 6.0, "effective_density_of_conduction_states_at_300_K_per_cm3": 3.7e+20, "conduction_bottom_at": "zone-boundary point k = (0.5, 0, 0)", "distance_to_the_next_conduction_band_of_its_spin_eV": 0.0, "distance_to_the_conduction_bottom_of_the_other_spin_eV": 0.34, "hole_mass_mₑ": 4.5, "hole_masses_by_direction_mₑ": {"along a": 2.8, "along b": 3.9, "normal to the ab plane": 15}, "hole_density_of_states_mass_mₑ": 5.6, "effective_density_of_valence_states_at_300_K_per_cm3": 3.4e+20, "valence_top_at": "near k = (0.12, 0.04, −0.05)", "distance_to_the_next_valence_band_of_its_spin_eV": 0.0, "distance_to_the_valence_top_of_the_other_spin_eV": 0.81}, "structure": {"cell": {"a": 6.884, "b": 11.467, "c": 7.826, "beta": 115.97}, "sites": [["Co", "2e", 0.1863, 0.25, 0.4989], ["V", "4f", 0.0754, 0.6048, 0.9233], ["V", "4f", 0.348, 0.1047, 0.9216], ["C", "4f", 0.2152, 0.65, 0.5037], ["C", "4f", 0.4207, 0.6508, 0.5137], ["O", "2e", 0.3718, 0.25, 0.0102], ["O", "2e", 0.86, 0.25, 0.9867], ["O", "4f", 0.0859, 0.1229, 0.3021], ["O", "4f", 0.094, 0.0691, 0.9478], ["O", "4f", 0.286, 0.1233, 0.696], ["O", "4f", 0.3547, 0.5695, 0.9463], ["N", "2e", 0.4783, 0.25, 0.4836], ["N", "2e", 0.8871, 0.25, 0.5027], ["H", "4f", 0.1326, 0.5692, 0.5008], ["H", "4f", 0.49, 0.0724, 0.4787]], "relaxed_in": "r²SCAN+rVV10", "starting_structure": "a measured one from the Crystallography Open Database"}, "ground_state": {"method": "r²SCAN+rVV10", "program": "dft", "energy_above_hull_meV_per_atom": 126, "magnetic_order": "ferromagnetic", "kind_of_order_is_decided_in_this_method": false}, "notes_on_the_results": {"notes": ["Electrons, whose edge lies at the zone-boundary point k = (0.5, 0, 0): 2.14 mₑ at 6° from a, 17.9 at 6° from the normal to the ab plane and 53 along b, with a harmonic mean of 5.54. Their density-of-states mass, that of one band with both spins which would hold as many carriers as all their valleys do, is 6.03 mₑ. At the edge's own wavevector, the next band of its spin lies 0.01 eV higher. Among the states within 0.1 eV of the edge, that vertical distance falls to zero. The other spin's edge lies about 0.34 eV higher.", "HSE06 puts the conduction bottom near k = (0.33, 0, 0.33), so the electrons' masses may differ from these.", "The gap of these bands, 0.43 eV, is well under HSE06's, 1.60, but HSE06 can overstate the gaps of such compounds, so either may be the nearer.", "The real crystal may be a metal, without these band edges.", "The remaining notes are on the crystal's structure and ground state.", "The crystal's relaxation began in space group Cmcm with 50 atoms in the primitive cell, and didn't keep that symmetry."], "on_the_method": {"known_error": "We have no test on magnets or on bands as narrow as its electrons' and holes', whose masses depend strongly on the functional, and whose real carriers often hop as small polarons."}}, "run_times": {"this_property": ["r²SCAN+rVV10 single point with band energies, 8 runs (50 atoms, 90 k-points, spin-polarised): from 51 s (bands at 2 k-points) to 5.8 min (bands at 160 k-points) on 16 vCPUs, summing to 28 min.", "BoltzTraP2, band interpolation and Boltzmann transport (50 atoms, 10 bands, 498 irreducible k-points): 5 s on 4 vCPUs (AMD EPYC).", "Together these used 7.5 vCPU-hours."]}}